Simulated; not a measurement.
{"formula": "LaIrPt", "space_group": "Imma", "property": "orbital make-up of the electronic states", "method": {"name": "r²SCAN, with Löwdin's projections of the states", "program": "our DFT code", "known_error": "In our tests on 61 crystals, our DFT code and VASP agreed within 0.05 eV on a centre and 1 point on a share nine times in ten, but another choice of orbitals often changes a share by 10 to 60% of itself, and typically moves a centre by 0.1 eV, or by 0.3 for an early metal's d and 0.7 for a metal's p."}, "notes": ["Our DFT code projects the states on free atoms' orbitals, made orthogonal by Löwdin's method, and our own script averages over energy, so counts and shares are approximate.", "A shell's centre is the mean energy of the middle 80% of its filled states, over all its element's atoms, and its marks are the means around their 10% and 90% points. Its count includes its share of the bonds, so a formally empty shell has one too.", "Energies are from the Fermi level, and states are counted down to −12 eV, or −17 for La 5d. A shell may have gaps between its marks, so its centre is a mean and needn't be a level. Weight in a distant band can pull a mark far out, and the centre too.", "Densities of states are of both spins, and are converged to about 5%, except beside narrow peaks and in dips. Those at the Fermi level are averaged over about 0.1 eV, so beside a steep edge they take in its tail.", "The rest of the states lies in shells that aren't named, such as most elements' outer s, or in no orbital, as between the atoms. Most metals' empty p shells aren't projected on, so their neighbours' counts and shares take in part of that weight.", "The d shell of La is wide enough to take in part of the neighbours' states, so its weight in the filled states and at the Fermi level can be too high.", "The f shell of La is empty in the free atom, so its count is mixed in from other states, and its weight in the filled states and at the Fermi level depends much on the projection.", "These states are calculated without spin–orbit coupling, which would split Ir 5d and Pt 5d."], "values": {"filled_shells": {"La 5d": {"electrons_per_atom": 2.2, "centre_eV": -3.26, "lower_mark_eV": -6.0, "upper_mark_eV": -0.6}, "La 4f": {"electrons_per_atom": 0.3, "centre_eV": -2.31, "lower_mark_eV": -4.8, "upper_mark_eV": -0.4}, "Ir 5d": {"electrons_per_atom": 8.0, "centre_eV": -2.68, "lower_mark_eV": -5.1, "upper_mark_eV": -0.9}, "Pt 5d": {"electrons_per_atom": 8.8, "centre_eV": -3.77, "lower_mark_eV": -5.5, "upper_mark_eV": -1.6}}, "states_at_the_fermi_level_per_eV_per_atom": 0.63, "mean_states_per_eV_per_atom_in_ranges_from_the_fermi_level": {"−1.5 to 0 eV": 0.75, "−0.3 to 0 eV": 0.61, "0 to 0.3 eV": 0.7, "0 to 1.5 eV": 0.62}, "shares_at_the_fermi_level_percent": {"La 5d": 32, "Ir 5d": 29, "Pt 5d": 16, "La 4f": 5, "the rest": 19}, "states_at_the_fermi_level_per_eV_per_atom_of_its_element": {"La 5d": 0.6, "La 4f": 0.09, "Ir 5d": 0.54, "Pt 5d": 0.31}}, "structure": {"cell": {"a": 5.449, "b": 5.5, "c": 7.77}, "sites": [["La", "4e", 0, 0.25, 0.627], ["Ir", "4a", 0, 0, 0], ["Pt", "4c", 0.25, 0.25, 0.25]], "relaxed_in": "r²SCAN", "starting_structure": "a calculated one from the Alexandria database"}, "ground_state": {"method": "r²SCAN", "program": "our DFT code", "energy_above_hull_meV_per_atom": 17, "magnetic_order": "none"}, "notes_on_the_results": {"notes": ["Within 1.5 eV of the Fermi level the density of states, per eV and atom and averaged over about 0.1 eV, is highest (1.39) at the lower end of that range. Within 1.5 eV of the Fermi level it is lowest (0.28) at +0.65 eV."]}, "run_times": {"this_property": ["Our DFT code, r²SCAN single point with density of states (6 atoms, 9×9×9 k-mesh, 17×17×17 k-mesh for the density of states): 29 s on 16 vCPUs (AMD EPYC)."]}}